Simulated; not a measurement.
{"formula": "K3Cu3Nb2S8", "space_group": "C2/c", "property": "Bader charges", "method": {"name": "r²SCAN+rVV10, with Bader's analysis of the density", "program": "our DFT code", "known_error": "In our tests on over 100 crystals, our DFT code's and VASP's mean charges of an element differed by 0.01 e in the median, and by about 0.3 e at most, in perchlorates, where our DFT code's match a calculation with all the electrons."}, "notes": ["Sites are numbered by element in the order of the structure's list, and are given only where an element's atoms differ by 0.05 e or more.", "A Bader charge is not an oxidation state: in a salt it's usually smaller, and in an alloy it also counts how the atoms share the space.", "Our own script averages the atoms' charges, and gives any maximum of the density on a bond between two like atoms of a non-metal or metalloid to those atoms.", "The remaining notes are on the crystal's structure and ground state.", "r²SCAN+rVV10 puts Cu's and Ag's filled d levels too high, so such a compound's gap is typically 0.6 to 1.1 eV too narrow, and can close."], "structure": {"cell": {"a": 23.25, "b": 5.508, "c": 14.229, "beta": 121.36}, "sites": [["K", "4a", 0, 0, 0], ["K", "8f", 0.1879, 0.4734, 0.0913], ["Cu", "4e", 0, 0.73, 0.25], ["Cu", "8f", 0.1232, 0.226, 0.2817], ["Nb", "8f", 0.1276, 0.2743, 0.7818], ["S", "8f", 0.0376, 0.4872, 0.1593], ["S", "8f", 0.0915, 0.0366, 0.8751], ["S", "8f", 0.1581, 0.0195, 0.6878], ["S", "8f", 0.2134, 0.4737, 0.3944]], "relaxed_in": "r²SCAN+rVV10", "starting_structure": "a calculated one from the Materials Project"}, "values": {"mean_charges_e": {"K": 0.85, "Cu": 0.46, "Nb": 1.81, "S": -0.94}, "charges_of_unlike_sites_e": {"S1": -0.93, "S2": -0.91, "S3": -1.01, "S4": -0.93}, "mean_basin_volumes_Å3": {"K": 22.0, "Cu": 13.8, "Nb": 13.7, "S": 31.6}}, "ground_state": {"method": "r²SCAN+rVV10", "program": "our DFT code", "energy_above_hull_meV_per_atom": 0, "magnetic_order": "none"}, "run_times": {"this_property": ["Our DFT code, r²SCAN+rVV10 single point with Bader charges (32 atoms, 60 k-points): 47 s on 16 vCPUs (AMD EPYC)."]}}